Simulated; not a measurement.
{"formula": "Ca2H3Cl", "space_group": "P-3m1", "property": "relaxed structure and formation energy", "method": {"name": "r²SCAN", "program": "dft", "known_error": "On compounds other than oxides and halides in our tests, it missed measured formation enthalpies by 0.06 eV per atom and volumes by 1.6% on average. Its competing phases and elements may have used any of our builds. Put on one zero, their energies agreed within 0.13 meV per atom in nine of ten, but about one magnetic run in fifty ended in another state."}, "notes": ["A learned potential took the relaxation's first steps, and DFT finished it. No distortion of lower symmetry was looked for, except any that an order of spins or orbitals brings, so the crystal may be unstable against one.", "The hull is built from a list of measured and predicted phases of these elements, in the same method. Most of those were relaxed by a learned potential and then loosely by DFT, which in a few left the potential's cell as it was.", "The formation energy leaves out zero-point energy, which matters with so much hydrogen.", "A label such as H1 counts that element's sites, in the structure's order.", "The formation energy is relative to fcc Ca, H₂ molecules and Cl₂ molecules.", "Our list of phases has no other structure of this formula, so none was compared.", "The gap in r²SCAN is typically 20 to 30% too narrow, by our tests."], "structure": {"cell": {"a": 3.84, "c": 6.563}, "sites": [["Ca", "2d", "1/3", "2/3", 0.1948], ["H", "1a", 0, 0, 0], ["H", "2d", "1/3", "2/3", 0.8444], ["Cl", "1b", 0, 0, 0.5]], "relaxed_in": "r²SCAN", "before_relaxation": {"source": "a calculated one, made by putting other elements into a structure from the Materials Project or the Crystallography Open Database and relaxing it with the learned potential PET-OMat", "space_group": "P-3m1", "cell": {"a": 3.86, "c": 6.602}, "sites": [["Ca", "2d", "1/3", "2/3", 0.1949], ["H", "1a", 0, 0, 0], ["H", "2d", "1/3", "2/3", 0.8491], ["Cl", "1b", 0, 0, 0.5]]}}, "values": {"formation_energy_eV_per_atom": -1.195, "energy_above_hull_meV_per_atom": 19, "cohesive_energy_eV_per_atom": 3.27, "band_gap_eV": 2.05, "gap_is_direct": false, "least_direct_gap_eV": 2.33, "density_g_per_cm3": 2.35, "volume_Å3_per_atom": 13.97, "magnetic_order": "none", "dimensions_of_bonding": 3, "is_polar": false, "nearest_neighbours_Å": {"Ca–H": 2.23, "H–H": 2.44, "Ca–Cl": 2.99}, "neighbours": {"Ca": "7 H (3 at 2.23, 1 at 2.30 and 3 at 2.56 Å) and 3 Cl at 2.99 Å", "H1": "6 H at 2.44 Å and 6 Ca at 2.56 Å", "H2": "4 Ca (3 at 2.23 and 1 at 2.30 Å)", "Cl": "6 Ca at 2.99 Å"}, "shortest_distances_of_other_pairs_Å": {"Ca–Ca": 3.38}, "lowest_mixture_of_other_formulas": [{"formula": "Ca7H12Cl2", "space_group": "P-6", "share_of_atoms": 0.7, "formation_energy_eV_per_atom": -0.985, "structure_is_from": "the Materials Project"}, {"formula": "CaHCl", "space_group": "P4/nmm", "share_of_atoms": 0.3, "formation_energy_eV_per_atom": -1.748, "structure_is_from": "the Materials Project"}], "energy_above_that_mixture_meV_per_atom": 19}, "notes_on_the_results": {"notes": ["Through its 7 H and 3 Cl, Ca shares faces with 9 Ca, edges with 3 Ca, and corners with 6 Ca.", "The relaxed crystal is itself among the listed phases, one built by analogy.", "No moments survive from a start with parallel spins.", "The band gap is indirect, from A to L. The least direct gap lies at A."]}, "run_times": {"relaxation_and_ground_state": ["The learned potential PET-MAD, first guess at the structure, which DFT may not use (6 atoms): 9 s on 4 vCPUs (Intel Xeon).", "r²SCAN single point (6 atoms, 144 k-points, spin-polarised): 5 s on 4 vCPUs (Intel Xeon 6975P-C).", "r²SCAN relaxation, 2 runs (6 atoms): 5 s (576 k-points, 4 steps) and 6 s (144 k-points, 6 steps) on 4 vCPUs.", "r²SCAN single point with band energies, 3 runs (6 atoms, 144 k-points): from 3 s (bands at 36 k-points) to 7 s (bands at 125 k-points) on 4 vCPUs, summing to 14 s.", "Together these used 2.6 vCPU-minutes."]}}